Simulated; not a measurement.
{"material": "Al(001) on LaB₆(111) (calcium hexaboride structure)", "family": "metal films on borides", "design": {"metal": "Al(001)", "substrate": "LaB6(111)"}, "interface": "Al(001) on LaB₆(111) (calcium hexaboride structure)", "metal_structure": "fcc", "model": "A clean film on a clean face, at 0 K. It is strained to a common cell with at least six of its atoms to a layer, and never to a smaller one or a multiple of that, even where the two lattices match, so it usually meets the face at many different sites. The work of adhesion is the work to part them, or twice the metal's surface energy if that is less. The contact angle follows from it by the Young–Dupré equation.", "method": "r²SCAN+rVV10 with PAW at 450 eV, in the DFT code. The learned potential PET-MAD searched for the face's reconstruction and the film's placing, and DFT relaxed the lowest that it found, with the ceramic's lower half held and the film's outer layers rigid. There is no dipole correction. Each material's crystal and surface energy, and an insulator's band edges, were calculated once beforehand, and aren't among this design's timed runs.", "check_against_measurements": {"summary": "The work of adhesion was compared with published wetting, mostly read at second hand (Samsonov 1973, Passerone 2006 and 2007, and others). Nearly all is of liquid drops, whose works were divided by 0.78, the median ratio of the liquids' measured tensions to the calculated surface energies. On 18 pairs, changes were 1.21 J/m² off, against 1.36 for predicting none. All 18 were calculated to wet fully, though 13 were measured at over 90°, perhaps on oxidised faces. Each value is then twice the metal's surface energy, whatever the substrate. With one disputed pair, Cu on TiB₂, the method is no better than predicting no change. The height is unchecked. Those pairs are all on TiB₂, ZrB₂ and HfB₂, so the other borides are unchecked, as are films of Sb, Bi and compounds.", "properties": {"work of adhesion": {"bar": "missed, with an error in a change of 1.21 J/m² where at most 0.45 was allowed, and 55% of signs right where 80% were needed", "least_change_taken_as_resolved": "1.3 J/m²"}}}, "known_limit": "The work to part is the strained film's, while the metal's surface energy is the unstrained one. The contact angle, the cap on the work of adhesion and any interface energy therefore mix the two, and may be biased where the strain changes the film's area by over 5%, as it does in this cell. The size of that bias wasn't calculated.", "work_of_adhesion_J_per_m2": 1.54, "work_to_part_J_per_m2": 1.54, "work_to_part_before_sides_relax_J_per_m2": 2.05, "work_to_part_by_PET_MAD_J_per_m2": 1.27, "given_back_as_sides_relax_J_per_m2": {"film": 0.05, "ceramic": 0.45}, "contact_angle_degrees": 73, "metal_surface_energy_J_per_m2": 1.2, "ceramic_surface_energy_mean_of_both_faces_J_per_m2": 1.83, "first_layer_above_highest_ceramic_atom_angstrom": 1.85, "first_layer_to_nearest_ceramic_atom": {"Al–B": {"least_angstrom": 2.2, "mean_angstrom": 2.31, "film_atoms": 14, "film_atoms_near_the_least": 14, "near_means_within_angstrom": 0.35}, "Al–La": {"least_angstrom": 3.16, "mean_angstrom": 3.37, "film_atoms": 14, "film_atoms_near_the_least": 12, "near_means_within_angstrom": 0.35}}, "in_the_top_angstrom_of_a_cell_of_the_bare_face": "6 B and 1 La", "area_angstrom2": 119.1, "film_principal_strains": [0.0395, 0.0288], "angle_as_laid_between_film_shortest_in_plane_bond_and_face_shortest_repeat_degrees": 0.0, "k_mesh": [4, 2, 1], "crystals": ["LaB₆ is indexed in Pm-3m, with a = 4.147 Å, as DFT relaxed it. It started from the Crystallography Open Database's entry 2104747, which PET-MAD relaxed first."], "structure_relaxed_by_PET_MAD": {"cell_angstrom": [[5.864, 0.0, 0.0], [-0.0, 20.315, 0.0], [0.0, 0.0, 26.948]], "elements": ["B", "B", "B", "B", "B", "B", "B", "B", "B", "B", "B", "B", "La", "La", "La", "La", "B", "B", "B", "B", "B", "B", "B", "B", "B", "B", "B", "B", "B", "B", "B", "B", "B", "B", "B", "B", "B", "B", "B", "B", "La", "La", "La", "La", "B", "B", "B", "B", "B", "B", "B", "B", "B", "B", "B", "B", "B", "B", "B", "B", "B", "B", "B", "B", "B", "B", "B", "B", "La", "La", "La", "La", "B", "B", "B", "B", "B", "B", "B", "B", "B", "B", "B", "B", "B", "B", "B", "B", "B", "B", "B", "B", "B", "B", "B", "B", "La", "La", "La", "La", "B", "B", "B", "B", "B", "B", "B", "B", "B", "B", "B", "B", "Al", "Al", "Al", "Al", "Al", "Al", "Al", "Al", "Al", "Al", "Al", "Al", "Al", "Al", "Al", "Al", "Al", "Al", "Al", "Al", "Al", "Al", "Al", "Al", "Al", "Al", "Al", "Al", "Al", "Al", "Al", "Al", "Al", "Al", "Al", "Al", "Al", "Al", "Al", "Al", "Al", "Al", "Al", "Al", "Al", "Al", "Al", "Al", "Al", "Al", "Al", "Al", "Al", "Al", "Al", "Al"], "positions_angstrom": [[3.741, 14.77, 5.5], [0.809, 19.849, 5.5], [3.741, 4.613, 5.5], [0.809, 9.692, 5.5], [0.0, 11.091, 5.501], [2.933, 16.17, 5.501], [0.0, 0.933, 5.501], [2.933, 6.012, 5.501], [2.125, 14.77, 5.502], [5.057, 19.848, 5.502], [2.125, 4.612, 5.502], [5.057, 9.691, 5.502], [2.932, 11.85, 5.956], [5.864, 16.929, 5.956], [2.932, 1.693, 5.956], [5.864, 6.772, 5.956], [4.993, 14.047, 6.272], [2.061, 19.126, 6.272], [4.993, 3.889, 6.272], [2.061, 8.968, 6.272], [5.864, 12.537, 6.272], [2.932, 17.616, 6.272], [5.864, 2.379, 6.272], [2.932, 7.458, 6.272], [0.872, 14.047, 6.273], [3.804, 19.126, 6.273], [0.872, 3.889, 6.273], [3.804, 8.968, 6.273], [0.881, 13.034, 7.732], [3.814, 18.113, 7.732], [0.881, 2.876, 7.732], [3.814, 7.955, 7.732], [5.864, 14.561, 7.731], [2.932, 19.64, 7.731], [5.864, 4.404, 7.731], [2.932, 9.483, 7.731], [4.982, 13.034, 7.731], [2.05, 18.113, 7.731], [4.982, 2.877, 7.731], [2.05, 7.955, 7.731], [0.002, 10.155, 8.316], [2.934, 15.234, 8.316], [0.002, 20.313, 8.316], [2.934, 5.076, 8.316], [2.052, 12.358, 8.723], [4.984, 17.437, 8.723], [2.052, 2.201, 8.723], [4.984, 7.28, 8.723], [2.932, 10.834, 8.723], [-0.0, 15.913, 8.723], [2.932, 0.677, 8.723], [-0.0, 5.756, 8.723], [3.812, 12.358, 8.723], [0.88, 17.437, 8.723], [3.812, 2.201, 8.723], [0.88, 7.28, 8.723], [3.813, 11.341, 10.172], [0.879, 16.421, 10.18], [3.808, 1.187, 10.166], [0.878, 6.27, 10.152], [2.932, 12.867, 10.184], [-0.001, 17.942, 10.173], [2.932, 2.713, 10.149], [-0.0, 7.791, 10.154], [2.052, 11.34, 10.172], [4.986, 16.42, 10.18], [2.056, 1.186, 10.166], [4.986, 6.269, 10.151], [5.87, 13.536, 10.893], [2.938, 18.631, 10.86], [5.871, 3.378, 10.735], [2.937, 8.441, 10.837], [4.99, 10.649, 11.176], [2.055, 15.749, 11.207], [4.987, 0.507, 11.159], [2.058, 5.596, 11.125], [2.932, 14.227, 11.202], [5.864, 19.301, 11.167], [2.932, 4.078, 11.109], [5.864, 9.135, 11.15], [0.875, 10.648, 11.177], [3.809, 15.748, 11.208], [0.877, 0.507, 11.159], [3.805, 5.596, 11.125], [3.81, 14.724, 12.676], [0.879, 19.822, 12.621], [3.806, 4.572, 12.558], [0.877, 9.59, 12.629], [5.865, 11.137, 12.656], [2.933, 16.276, 12.686], [5.864, 1.006, 12.623], [2.932, 6.076, 12.595], [2.055, 14.722, 12.674], [4.986, 19.821, 12.621], [2.058, 4.57, 12.558], [4.988, 9.59, 12.628], [2.936, 11.699, 12.952], [5.869, 16.865, 13.007], [2.933, 1.763, 13.002], [5.865, 6.74, 12.913], [4.978, 14.029, 13.708], [2.052, 19.227, 13.675], [5.012, 3.887, 13.471], [2.078, 8.9, 13.606], [-0.0, 12.5, 13.688], [2.932, 17.697, 13.667], [-0.002, 2.426, 13.49], [2.936, 7.334, 13.724], [0.886, 14.032, 13.71], [3.812, 19.226, 13.676], [0.853, 3.886, 13.476], [3.786, 8.903, 13.609], [4.429, 23.75, 15.538], [4.442, 20.693, 15.509], [4.314, 17.975, 15.543], [4.366, 15.163, 15.574], [4.505, 12.464, 15.536], [4.414, 9.535, 15.605], [4.282, 26.931, 15.61], [7.314, 23.754, 15.54], [7.296, 20.69, 15.51], [7.418, 17.973, 15.546], [7.362, 15.16, 15.58], [7.224, 12.464, 15.533], [7.324, 9.54, 15.603], [7.456, 26.937, 15.608], [5.875, 25.323, 17.43], [5.874, 22.384, 17.467], [5.872, 19.461, 17.504], [5.868, 16.604, 17.442], [5.87, 13.763, 17.545], [5.872, 10.883, 17.516], [5.872, 7.951, 17.468], [2.941, 25.309, 17.464], [2.941, 22.324, 17.408], [2.94, 19.469, 17.53], [2.939, 16.605, 17.536], [2.938, 13.734, 17.516], [2.938, 10.911, 17.461], [2.94, 8.032, 17.543], [4.407, 23.889, 19.453], [4.407, 20.987, 19.453], [4.407, 18.085, 19.453], [4.407, 15.183, 19.453], [4.407, 12.28, 19.453], [4.407, 9.378, 19.453], [4.407, 26.791, 19.453], [7.34, 23.889, 19.453], [7.34, 20.987, 19.453], [7.34, 18.085, 19.453], [7.34, 15.183, 19.453], [7.34, 12.28, 19.453], [7.34, 9.378, 19.453], [7.34, 26.791, 19.453], [5.874, 25.34, 21.448], [5.874, 22.438, 21.448], [5.874, 19.536, 21.448], [5.874, 16.634, 21.448], [5.874, 13.732, 21.448], [5.874, 10.83, 21.448], [5.874, 7.927, 21.448], [2.941, 25.34, 21.448], [2.941, 22.438, 21.448], [2.941, 19.536, 21.448], [2.941, 16.634, 21.448], [2.941, 13.732, 21.448], [2.941, 10.83, 21.448], [2.941, 7.927, 21.448]]}, "structure_relaxed_by_DFT": {"cell_angstrom": [[5.864, 0.0, 0.0], [-0.0, 20.315, 0.0], [0.0, 0.0, 26.948]], "elements": ["B", "B", "B", "B", "B", "B", "B", "B", "B", "B", "B", "B", "La", "La", "La", "La", "B", "B", "B", "B", "B", "B", "B", "B", "B", "B", "B", "B", "B", "B", "B", "B", "B", "B", "B", "B", "B", "B", "B", "B", "La", "La", "La", "La", "B", "B", "B", "B", "B", "B", "B", "B", "B", "B", "B", "B", "B", "B", "B", "B", "B", "B", "B", "B", "B", "B", "B", "B", "La", "La", "La", "La", "B", "B", "B", "B", "B", "B", "B", "B", "B", "B", "B", "B", "B", "B", "B", "B", "B", "B", "B", "B", "B", "B", "B", "B", "La", "La", "La", "La", "B", "B", "B", "B", "B", "B", "B", "B", "B", "B", "B", "B", "Al", "Al", "Al", "Al", "Al", "Al", "Al", "Al", "Al", "Al", "Al", "Al", "Al", "Al", "Al", "Al", "Al", "Al", "Al", "Al", "Al", "Al", "Al", "Al", "Al", "Al", "Al", "Al", "Al", "Al", "Al", "Al", "Al", "Al", "Al", "Al", "Al", "Al", "Al", "Al", "Al", "Al", "Al", "Al", "Al", "Al", "Al", "Al", "Al", "Al", "Al", "Al", "Al", "Al", "Al", "Al"], "positions_angstrom": [[3.741, 14.77, 5.5], [0.809, 19.849, 5.5], [3.741, 4.613, 5.5], [0.809, 9.692, 5.5], [0.0, 11.091, 5.501], [2.933, 16.17, 5.501], [0.0, 0.933, 5.501], [2.933, 6.012, 5.501], [2.125, 14.77, 5.502], [5.057, 19.848, 5.502], [2.125, 4.612, 5.502], [5.057, 9.691, 5.502], [2.932, 11.85, 5.956], [5.864, 16.929, 5.956], [2.932, 1.693, 5.956], [5.864, 6.772, 5.956], [4.993, 14.047, 6.272], [2.061, 19.126, 6.272], [4.993, 3.889, 6.272], [2.061, 8.968, 6.272], [5.864, 12.537, 6.272], [2.932, 17.616, 6.272], [5.864, 2.379, 6.272], [2.932, 7.458, 6.272], [0.872, 14.047, 6.273], [3.804, 19.126, 6.273], [0.872, 3.889, 6.273], [3.804, 8.968, 6.273], [0.881, 13.034, 7.732], [3.814, 18.113, 7.732], [0.881, 2.876, 7.732], [3.814, 7.955, 7.732], [5.864, 14.561, 7.731], [2.932, 19.64, 7.731], [5.864, 4.404, 7.731], [2.932, 9.483, 7.731], [4.982, 13.034, 7.731], [2.05, 18.113, 7.731], [4.982, 2.877, 7.731], [2.05, 7.955, 7.731], [0.002, 10.155, 8.316], [2.934, 15.234, 8.316], [0.002, 20.313, 8.316], [2.934, 5.076, 8.316], [2.052, 12.358, 8.723], [4.984, 17.437, 8.723], [2.052, 2.201, 8.723], [4.984, 7.28, 8.723], [2.932, 10.834, 8.723], [0.0, 15.913, 8.723], [2.932, 0.677, 8.723], [0.0, 5.756, 8.723], [3.812, 12.358, 8.723], [0.88, 17.437, 8.723], [3.812, 2.201, 8.723], [0.88, 7.28, 8.723], [3.819, 11.34, 10.164], [0.887, 16.418, 10.172], [3.816, 1.185, 10.16], [0.883, 6.268, 10.15], [2.934, 12.874, 10.175], [0.002, 17.946, 10.166], [2.933, 2.715, 10.15], [0.001, 7.792, 10.151], [2.048, 11.34, 10.166], [4.981, 16.419, 10.173], [2.051, 1.185, 10.161], [4.985, 6.268, 10.151], [5.867, 13.538, 10.743], [2.935, 18.646, 10.726], [5.865, 3.4, 10.648], [2.939, 8.47, 10.735], [4.988, 10.656, 11.145], [2.052, 15.751, 11.176], [4.985, 0.505, 11.135], [2.059, 5.6, 11.112], [2.935, 14.225, 11.166], [5.867, 19.295, 11.138], [2.934, 4.08, 11.097], [5.867, 9.136, 11.126], [0.882, 10.655, 11.146], [3.817, 15.751, 11.177], [0.884, 0.506, 11.135], [3.81, 5.6, 11.113], [3.82, 14.719, 12.63], [0.888, 19.816, 12.587], [3.811, 4.575, 12.544], [0.886, 9.603, 12.588], [5.867, 11.152, 12.614], [2.935, 16.281, 12.642], [5.868, 1.013, 12.581], [2.935, 6.09, 12.573], [2.052, 14.719, 12.631], [4.984, 19.815, 12.588], [2.058, 4.575, 12.544], [4.985, 9.603, 12.589], [2.935, 11.749, 12.861], [5.868, 16.928, 12.901], [2.936, 1.789, 12.919], [5.867, 6.754, 12.854], [4.978, 14.029, 13.674], [2.054, 19.219, 13.654], [5.015, 3.886, 13.465], [2.08, 8.92, 13.582], [0.004, 12.506, 13.654], [2.936, 17.687, 13.653], [0.003, 2.419, 13.466], [2.937, 7.358, 13.688], [0.894, 14.029, 13.675], [3.819, 19.218, 13.654], [0.855, 3.886, 13.465], [3.791, 8.922, 13.583], [4.383, 23.832, 15.538], [4.431, 20.727, 15.484], [4.35, 17.989, 15.53], [4.404, 15.187, 15.549], [4.498, 12.465, 15.517], [4.419, 9.538, 15.596], [4.278, 26.935, 15.581], [7.358, 23.835, 15.537], [7.312, 20.725, 15.485], [7.391, 17.988, 15.531], [7.338, 15.186, 15.55], [7.242, 12.464, 15.517], [7.325, 9.541, 15.596], [7.463, 26.936, 15.58], [5.871, 25.324, 17.435], [5.872, 22.412, 17.429], [5.872, 19.49, 17.489], [5.872, 16.612, 17.441], [5.871, 13.766, 17.52], [5.872, 10.892, 17.504], [5.872, 7.964, 17.449], [2.939, 25.348, 17.481], [2.94, 22.322, 17.35], [2.94, 19.468, 17.502], [2.94, 16.61, 17.511], [2.939, 13.758, 17.493], [2.94, 10.918, 17.448], [2.94, 8.021, 17.521], [4.406, 23.894, 19.451], [4.406, 20.992, 19.451], [4.406, 18.09, 19.451], [4.406, 15.188, 19.451], [4.406, 12.286, 19.451], [4.406, 9.384, 19.451], [4.406, 26.797, 19.451], [7.339, 23.894, 19.451], [7.339, 20.992, 19.451], [7.339, 18.09, 19.451], [7.339, 15.188, 19.451], [7.339, 12.286, 19.451], [7.339, 9.384, 19.451], [7.339, 26.797, 19.451], [5.873, 25.346, 21.445], [5.873, 22.444, 21.445], [5.873, 19.541, 21.445], [5.873, 16.639, 21.445], [5.873, 13.737, 21.445], [5.873, 10.835, 21.445], [5.873, 7.933, 21.445], [2.94, 25.346, 21.445], [2.94, 22.444, 21.445], [2.94, 19.541, 21.445], [2.94, 16.639, 21.445], [2.94, 13.737, 21.445], [2.94, 10.835, 21.445], [2.94, 7.933, 21.445]]}, "notes_on_the_results": {"warnings": ["The ceramic's top, from which the height is taken, is at its highest B, and 0.30 Å above the bare face's. Of the atoms in its outer 1 Å, 9 of 24 B have risen by 0.20 to 0.30 Å. The rest have kept their heights within 0.1 Å."]}, "run_times": ["search of a film's placings with PET-MAD (168 atoms): 160 s on 16 vCPUs (AMD EPYC).", "r²SCAN+rVV10 relaxation of a slab, 5 runs (56 to 168 atoms): 52 to 236 s each on 16 vCPUs (AMD EPYC, Intel Xeon)."]}